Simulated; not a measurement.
{"formula": "ScAgGe", "space_group": "P-62m", "property": "electron–phonon coupling and superconductivity", "method": {"name": "An attempt at harmonic phonons and their coupling to the electrons by linear response in r²SCAN, without spin–orbit coupling, and then at the isotropic Eliashberg equations, with an assumed μ* of 0.13, the conventional value (arXiv:cond-mat/9604124), which we take at the phonons' root mean square energy", "program": "dft"}, "notes": ["The DFT code relaxed the crystal again in r²SCAN, where its volume is the same. Linear response gave its harmonic phonons and their coupling to the electrons, on a mesh that stands for a supercell 12 Å wide. The electrons' smearing of 0.4 eV, with which the phonons were calculated, can hide a weak charge-density wave. For the sums over the Fermi surface, the phonons and their coupling were interpolated onto a much denser mesh."], "caution": "Some of these results are doubtful; see the notes after them.", "values": {"electron_phonon_coupling_lambda": null, "superconducting_temperature_K": null}, "structure": {"cell": {"a": 6.886, "c": 4.027}, "sites": [["Sc", "3f", 0.4163, 0, 0], ["Ag", "3g", 0.746, 0, 0.5], ["Ge", "1a", 0, 0, 0], ["Ge", "2d", "1/3", "2/3", 0.5]], "relaxed_in": "r²SCAN", "starting_structure": "a calculated one from the Materials Project"}, "ground_state": {"method": "r²SCAN", "program": "dft", "energy_above_hull_meV_per_atom": 0, "magnetic_order": "none"}, "notes_on_the_results": {"notes": ["No value is given. It is a semimetal or a poor metal, with a plasma energy of 1.3 eV in r²SCAN, whose few carriers depend too much on the functional and the mesh.", "The run's numbers follow all the same. They may be far off.", "Coupling: λ = 0.10, with 0.14 states per eV per atom at r²SCAN's Fermi level. The density of states is averaged over much less than 0.1 eV, and a mean over that range differs from it. The phonons that couple have a logarithmic mean of 18.1 meV and a root mean square of 21.1 meV, so λ⟨ω²⟩ = 46 meV². That product goes inversely as the mass of the atoms that move, so it weighs light atoms most, and compares the strength of scattering only between crystals of like masses. The highest phonon is 29.6 meV.", "Phonons under 22.4 meV give half of λ. By wavevector, the 12% of the zone that couples most strongly gives half. The three lowest of the 27 branches give 10%. By the atoms that move, Sc gives 0.04, Ag gives 0.03 and Ge gives 0.04.", "Transition: the isotropic Eliashberg equations give none down to 0.1 K with an assumed repulsion of μ* = 0.13, or even 0.10.", "The coupling makes the electrons 1 + λ = 1.10 times as heavy, and with that their heat capacity over the temperature is γ = 1.06 mJ/(mol K²) per formula unit. The bands alone give a plasma energy of E = 1.3 eV and a Fermi speed of v = 0.30 × 10⁶ m/s, in the mean over directions. With no isotropic transition, no gap, penetration depth or coherence length is given.", "With an eighth of the points on the mesh for the Fermi surface, λ comes out 2% higher. The density of states on the mesh for the Fermi surface is 4% below the converged one, so λ is probably about as much too low. The figure that is given for the states at the Fermi level is the converged one, and not the mesh's. The phonons' own mesh wasn't refined. At q = (0, 0, 0.5) and q = (0.5, 0, 0.5) in the reciprocal axes of the cell that is given, where a distortion would double the primitive cell, the phonons are merely interpolated, so an instability there could be missed."], "on_the_method": {"known_error": "In our tests on 39 superconductors it gave 0.3 to 5.5 times the measured transition temperature, and typically 1.3 times, on 20 its λ was typically 1.5 times the value inferred from experiment, and a few metals that hardly superconduct, or don't, got transitions of up to 12 K. Those runs had passed the checks that this one failed."}}, "run_times": {"this_property": ["r²SCAN single point (9 atoms, 96 k-points): 10 s on 4 vCPUs (Intel Xeon Platinum 8488C).", "r²SCAN single point (9 atoms, 588 k-points): 3 s on one H100 GPU.", "r²SCAN relaxation (9 atoms, 324 k-points, 2 steps): 15 s on 4 vCPUs (Intel Xeon 6975P-C).", "r²SCAN DFPT electron–phonon coupling with its ground state, Boltzmann resistivity and Eliashberg equations (9 atoms, 324 k-points, 12-point q-mesh, 6,144-point fine k- and q-mesh): 8.7 min on 60 vCPUs (AMD EPYC).", "Together these used 8.7 vCPU-hours and 3 s of an H100."]}}